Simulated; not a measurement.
{"formula": "NaTl2MnCl5", "space_group": "Cmc2_1", "property": "magnetic ground state among collinear orders", "method": {"name": "r²SCAN+U+rVV10 (U = 1.7 eV on Mn)", "program": "dft", "known_error": "On oxides and halides with a U in our tests, it told rightly whether a magnet has a net moment or is an antiferromagnet in 158 of 184, missed measured ordered moments by 0.3 μB on average, and gave an order to 10 of 11 that really have none. Its competing phases and elements may have used any of our builds. Put on one zero, their energies agreed within 0.13 meV per atom in nine of ten, but about one magnetic run in fifty ended in another state."}, "notes": ["The moments are spins alone, and a site's is that within a sphere whose radius is about 0.4 of its atom's shortest bond.", "A label such as Cl3 counts that element's sites, in the structure's order.", "The values with spin–orbit coupling rest on a further run, with no atom moved and the spins started along c. All the others leave it out.", "In our tests on five chlorides and bromides, the gap in r²SCAN with a U was up to 1.5 eV too narrow.", "With spin–orbit coupling a gap in r²SCAN+U+rVV10 is usually too narrow, so it needn't be nearer the real one than the gap without."], "caution": "Some of these results are doubtful; see the notes after them.", "values": {"magnetic_order": "antiferromagnetic", "kind_of_order_is_decided_in_this_method": false, "net_moment_μB_per_formula_unit": 0.0, "site_moments_μB": {"Mn": [4.51, -4.51], "Cl3": [0.04, -0.04], "Cl4": [0.04, -0.04]}, "with_spin_orbit": {"sizes_of_spin_moments_μB": {"Mn": 4.51}}, "without_it_on_the_same_k_points": {"sizes_of_spin_moments_μB": {"Mn": 4.51}}, "list_of_orders": [{"order": "spins opposed in none of the Mn–Mn pairs at 3.91 Å, all at 7.45 Å and all at 8.81 Å", "energy_meV_per_magnetic_atom": -0.2}, {"order": "spins opposed in none of the Mn–Mn pairs at 3.91 Å, half at 7.45 Å and all at 8.81 Å", "energy_meV_per_magnetic_atom": -0.2}, {"order": "spins opposed in none of the Mn–Mn pairs at 3.91 Å, none at 7.45 Å and all at 8.81 Å", "energy_meV_per_magnetic_atom": -0.2}, {"order": "the ground state's order (spins opposed in none of the Mn–Mn pairs at 3.91 Å, all at 7.45 Å and none at 8.81 Å)", "energy_meV_per_magnetic_atom": -0.1}, {"order": "parallel spins", "energy_meV_per_magnetic_atom": 0}, {"order": "spins opposed in all of the Mn–Mn pairs at 3.91 Å, half at 7.45 Å and half at 8.81 Å", "energy_meV_per_magnetic_atom": 1.0}]}, "structure": {"cell": {"a": 3.913, "b": 17.185, "c": 14.131}, "sites": [["Na", "4a", 0, 0.0224, 0], ["Tl", "4a", 0, 0.3528, 0.1608], ["Tl", "4a", 0, 0.406, 0.7828], ["Mn", "4a", 0, 0.2888, 0.4385], ["Cl", "4a", 0, 0.0113, 0.6783], ["Cl", "4a", 0, 0.143, 0.4657], ["Cl", "4a", 0, 0.1843, 0.0551], ["Cl", "4a", 0, 0.2266, 0.8183], ["Cl", "4a", 0, 0.4319, 0.3914]], "relaxed_in": "r²SCAN+U+rVV10 (U = 1.7 eV on Mn)", "starting_structure": "a calculated one from the Alexandria database"}, "ground_state": {"method": "r²SCAN+U+rVV10", "program": "dft", "energy_above_hull_meV_per_atom": 56}, "notes_on_the_results": {"notes": ["By their coarse meshes of k-points, the list's energies can be several meV off.", "The magnetic order is undecided, since the lowest states are too close to rank with confidence. One of them has a net moment of 5.0 μB per formula unit, and the values are for another. Spins are parallel out to 3.91 Å, and opposed in all of the Mn–Mn pairs at 7.45 Å and in none at 7.83 Å. The spins form alternating (001) layers, 7.1 Å apart.", "This is the lowest state found from seven collinear starts. The list's distances and energies, per Mn, are from rougher runs with fewer k-points, on the structure relaxed from parallel spins. With the full k-points, and relaxed only where that promised a gain, this state lies 0.2 meV per Mn below parallel spins. Relaxing this order promised next to no gain, so its structure is the one to which the parallel start relaxed. The order that is lowest in the list has no final run to set against this one, so the pattern of the opposed spins is in doubt. In the rougher runs, an opposed order at +1.0 meV per Mn has a gap in r²SCAN+U+rVV10 that is 0.06 eV wider than parallel spins'. The list leaves out further states, from −0.1 up."]}}